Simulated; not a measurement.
{"formula": "ScTi2N2", "space_group": "Immm", "property": "shifts of the vibrations at Γ with pressure", "method": {"name": "harmonic modes at Γ, from force constants by perturbation theory in r²SCAN, in cells with 2% less and more volume, with the shape and atoms relaxed", "program": "The DFT code, with our own scripts for the modes and their slopes", "known_error": "In our only test on a metal, Sb, the slope was nearly twice the measured one, while in 14 insulators without moments, half of 62 measured slopes, all under 10 cm⁻¹ per GPa, were met within 0.4."}, "notes": ["A Grüneisen parameter is −d ln ν/d ln V, and a slope is that times the frequency over the bulk modulus, both at zero pressure and 0 K.", "In our tests on 20 non-magnetic metals in r²SCAN, 1.5 times the k-points along each axis changed the highest line's Grüneisen parameter by 3% or less in 18, and by 10 and 14% in the other two.", "In our tests, two codes' Grüneisen parameters differed by up to 0.15 for lines above 170 cm⁻¹, and mostly by up to 0.4 for those from 90 to 150, and none under 90 was compared.", "The k-points can move a metal's low modes far: in our tests a denser mesh raised one by half in one metal, and made a large imaginary one real in another."], "caution": "Some of these results are doubtful; see the notes after them.", "structure": {"cell": {"a": 3.111, "b": 4.126, "c": 9.604}, "sites": [["Sc", "2a", 0, 0, 0], ["Ti", "4i", 0, 0, 0.3107], ["N", "4j", 0.5, 0, 0.1678]], "relaxed_in": "r²SCAN", "starting_structure": "a calculated one from the Alexandria database"}, "values": {"highest_mode_slope_cm-1_per_GPa": 4.3, "highest_mode_gruneisen_parameter": 1.36, "least_gruneisen_parameter_of_modes_from_50_cm-1": 0.43, "modes": [{"frequency_cm-1": 239, "symmetry": "B2u", "allowed_in": "infrared", "gruneisen_parameter": 0.82, "slope_cm-1_per_GPa": 1.1, "kinetic_energy_and_motion": "Sc 73%, Ti 20%"}, {"frequency_cm-1": 260, "symmetry": "B3u", "allowed_in": "infrared", "gruneisen_parameter": 2.01, "slope_cm-1_per_GPa": 2.9, "kinetic_energy_and_motion": "Sc 67%, Ti 33%"}, {"frequency_cm-1": 270, "symmetry": "Ag", "allowed_in": "Raman", "gruneisen_parameter": 1.33, "slope_cm-1_per_GPa": 2.0, "kinetic_energy_and_motion": "Ti 96%"}, {"frequency_cm-1": 304, "symmetry": "B2g", "allowed_in": "Raman", "gruneisen_parameter": 0.51, "slope_cm-1_per_GPa": 0.9, "kinetic_energy_and_motion": "Ti 99%"}, {"frequency_cm-1": 319, "symmetry": "B3g", "allowed_in": "Raman", "gruneisen_parameter": 0.43, "slope_cm-1_per_GPa": 0.8, "kinetic_energy_and_motion": "Ti 85%, N 15%"}, {"frequency_cm-1": 361, "symmetry": "B1u", "allowed_in": "infrared", "gruneisen_parameter": 1.65, "slope_cm-1_per_GPa": 3.3, "kinetic_energy_and_motion": "Sc 70%, Ti 30%"}, {"frequency_cm-1": 511, "symmetry": "B1u", "allowed_in": "infrared", "gruneisen_parameter": 1.31, "slope_cm-1_per_GPa": 3.8, "kinetic_energy_and_motion": "N 83%; stretches Ti–N"}, {"frequency_cm-1": 550, "symmetry": "B2u", "allowed_in": "infrared", "gruneisen_parameter": 1.7, "slope_cm-1_per_GPa": 5.2, "kinetic_energy_and_motion": "N 77%, Ti 23%; stretches Ti–N"}, {"frequency_cm-1": 550, "symmetry": "B2g", "allowed_in": "Raman", "gruneisen_parameter": 1.27, "slope_cm-1_per_GPa": 3.9, "kinetic_energy_and_motion": "N 99%; stretches Ti–N"}, {"frequency_cm-1": 554, "symmetry": "B3g", "allowed_in": "Raman", "gruneisen_parameter": 1.59, "slope_cm-1_per_GPa": 4.9, "kinetic_energy_and_motion": "N 85%, Ti 15%; stretches Ti–N"}, {"frequency_cm-1": 562, "symmetry": "Ag", "allowed_in": "Raman", "gruneisen_parameter": 1.29, "slope_cm-1_per_GPa": 4.1, "kinetic_energy_and_motion": "N 96%; stretches Ti–N"}, {"frequency_cm-1": 566, "symmetry": "B3u", "allowed_in": "infrared", "gruneisen_parameter": 1.36, "slope_cm-1_per_GPa": 4.3, "kinetic_energy_and_motion": "N 83%; stretches Ti–N"}], "bulk_modulus_GPa": 178, "percent_change_of_axes_for_1_percent_of_volume": {"a": 0.31, "b": 0.23, "c": 0.46}}, "ground_state": {"method": "r²SCAN", "program": "dft", "energy_above_hull_meV_per_atom": 49, "magnetic_order": "none"}, "notes_on_the_results": {"notes": ["If it's really a metal, free electrons largely hide the infrared lines.", "A separate calculation of its harmonic spectrum, by frozen waves, found no imaginary mode at its own wavevectors."]}, "run_times": {"this_property": ["r²SCAN relaxation in a fixed cell, 6 runs (5 atoms, 1,536 k-points): from 8 s (1 step) to 14 s (3 steps) on 16 vCPUs (Intel Xeon), summing to 68 s.", "r²SCAN DFPT Γ-point phonons with their ground state, 3 runs (5 atoms, 1,536 k-points): 4.2 to 9.9 min each on 16 vCPUs (Intel Xeon), summing to 20 min.", "Together these used 5.6 vCPU-hours."]}}